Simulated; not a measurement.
{"formula": "Mn2Pd3Au6", "space_group": "C2/m", "property": "relaxed structure and formation energy", "method": {"name": "r²SCAN", "program": "dft", "known_error": "On magnetic metals in our tests, it missed measured formation enthalpies by 0.08 eV per atom and volumes by 2% on average. Its competing phases and elements may have used any of our builds. Put on one zero, their energies agreed within 0.13 meV per atom in nine of ten, but about one magnetic run in fifty ended in another state."}, "notes": ["A learned potential took the relaxation's first steps, and DFT finished it. No distortion of lower symmetry was looked for, except any that an order of spins or orbitals brings, so the crystal may be unstable against one.", "The values with spin–orbit coupling rest on a further run, with no atom moved and the spins started along c. All the others leave it out.", "The hull is built from a list of measured and predicted phases of these elements, in the same method. Most of those were relaxed by a learned potential and then loosely by DFT, which in a few left the potential's cell as it was.", "In our tests the cohesive energies of 22 transition metals missed by 0.4 eV per atom on average, and a compound carries its elements' errors in proportion.", "The states at the Fermi level are averaged over about 0.1 eV.", "A label such as Pd1 counts that element's sites, in the structure's order.", "The formation energy is relative to antiferromagnetic δ-Mn (lower in r²SCAN than its usual form), fcc Pd (ferromagnetic in r²SCAN, unlike the real metal; the moments lower that metal by about 10 meV per Pd atom) and fcc Au.", "Our list of phases has no other structure of this formula, so none was compared.", "r²SCAN can give a metal moments that are too large, or that the real one lacks, and can choose the wrong order."], "structure": {"cell": {"a": 9.024, "b": 4.007, "c": 10.288, "beta": 105.2}, "sites": [["Mn", "4i", 0.1815, 0, 0.2751], ["Pd", "2a", 0, 0, 0], ["Pd", "4i", 0.0923, 0, 0.6382], ["Au", "4i", 0.2746, 0, 0.9045], ["Au", "4i", 0.3635, 0, 0.5442], ["Au", "4i", 0.4552, 0, 0.1836]], "relaxed_in": "r²SCAN", "before_relaxation": {"source": "a guess, made by putting other elements into another crystal's structure, and relaxing or resizing it with learned potentials", "space_group": "C2/m", "cell": {"a": 9.009, "b": 4.02, "c": 10.304, "beta": 105.31}, "sites": [["Mn", "4i", 0.182, 0, 0.2754], ["Pd", "2a", 0, 0, 0], ["Pd", "4i", 0.092, 0, 0.6383], ["Au", "4i", 0.2747, 0, 0.9047], ["Au", "4i", 0.3631, 0, 0.5439], ["Au", "4i", 0.4558, 0, 0.1838]]}}, "values": {"formation_energy_eV_per_atom": -0.281, "energy_above_hull_meV_per_atom": 12, "cohesive_energy_eV_per_atom": 3.85, "band_gap_eV": 0.0, "states_at_fermi_level_per_eV_per_atom": 0.33, "unenhanced_sommerfeld_coefficient_mJ_per_K2_per_mol_of_atoms": 0.77, "density_g_per_cm3": 14.9, "volume_Å3_per_atom": 16.32, "magnetic_order": "antiferromagnetic", "kind_of_order_is_decided_in_this_method": true, "net_moment_μB_per_formula_unit": 0.0, "formation_energy_with_spin_orbit_eV_per_atom": -0.29, "band_gap_with_spin_orbit_eV": 0.0, "states_at_fermi_level_with_spin_orbit_per_eV_per_atom": 0.33, "dimensions_of_bonding": 3, "is_polar": false, "nearest_neighbours_Å": {"Pd–Au": 2.8, "Au–Au": 2.82, "Mn–Au": 2.82}, "neighbours": {"Mn": "8 Au at 2.82 to 2.86 Å and 4 Pd (2 at 2.83, 1 at 2.84 and 1 at 2.87 Å) [cuboctahedron]", "Pd1": "10 Au (4 at 2.84, 4 at 2.85 and 2 at 2.90 Å) and 2 Mn at 2.87 Å [cuboctahedron]", "Pd2": "8 Au at 2.80 to 2.86 Å, 3 Mn (2 at 2.83 and 1 at 2.84 Å) and 1 Pd at 2.89 Å [cuboctahedron]", "Au1": "4 Pd (1 at 2.80, 2 at 2.84 and 1 at 2.90 Å), 6 Au at 2.82 to 2.92 Å and 2 Mn at 2.82 Å [cuboctahedron]", "Au2": "3 Mn (1 at 2.82 and 2 at 2.83 Å), 4 Au (3 at 2.84 and 1 at 2.85 Å) and 5 Pd (2 at 2.84 and 3 at 2.86 Å) [cuboctahedron]", "Au3": "5 Au (1 at 2.82, 3 at 2.85 and 1 at 2.91 Å), 4 Pd (2 at 2.82 and 2 at 2.85 Å) and 3 Mn (2 at 2.84 and 1 at 2.86 Å) [cuboctahedron]"}, "lowest_mixture_of_other_formulas": [{"formula": "MnPd2Au5", "space_group": "Pbam", "share_of_atoms": 0.545, "formation_energy_eV_per_atom": -0.232, "structure_is_from": "OQMD"}, {"formula": "MnPdAu2", "space_group": "I-4m2", "share_of_atoms": 0.273, "formation_energy_eV_per_atom": -0.345, "structure_is_from": "OQMD"}, {"formula": "Mn2Pd3Au3", "space_group": "Cmmm", "share_of_atoms": 0.182, "formation_energy_eV_per_atom": -0.396, "structure_is_from": "our own calculations"}], "energy_above_that_mixture_meV_per_atom": 12}, "notes_on_the_results": {"notes": ["The relaxed crystal is itself among the listed phases, one built by analogy with a form of Pd₃Ag₂Au₆."]}, "run_times": {"relaxation_and_ground_state": ["The learned potential PET-OMat, first guess at the structure, which DFT may not use (11 atoms): 9 s on 4 vCPUs (AMD EPYC).", "r²SCAN single point (11 atoms, 54 k-points, spin-polarised): 35 s on 4 vCPUs (Intel Xeon).", "r²SCAN single point, 17 runs (spin-polarised): from 11 s (11 atoms, 240 k-points, light settings) to 78 s (22 atoms, 270 k-points) on 16 vCPUs (Intel Xeon), summing to 9.8 min.", "r²SCAN relaxation, 3 runs (spin-polarised): from 33 s (11 atoms, 240 k-points, 5 steps) to 95 s (11 atoms, 540 k-points, 4 steps) on 16 vCPUs (Intel Xeon), summing to 3.0 min.", "r²SCAN single point with band energies (22 atoms, 270 k-points, bands at 195 k-points, spin-polarised): 1.9 min on 16 vCPUs (Intel Xeon).", "r²SCAN single point with density of states (22 atoms, 48 k-points, 384-point k-mesh for the density of states, spin-polarised): 69 s on 16 vCPUs (Intel Xeon).", "r²SCAN+SOC single point with density of states (22 atoms, 48 k-points, 384-point k-mesh for the density of states): 5.1 min on 16 vCPUs (Intel Xeon).", "Together these used 5.6 vCPU-hours."]}}